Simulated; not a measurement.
{"formula": "BaAgAs", "space_group": "P6_3/mmc", "property": "core-level shift in X-ray photoemission", "of": {"line": "As 3d", "reference": "arsenic, in space group 166"}, "method": {"name": "r²SCAN without spin–orbit coupling, with a core electron taken out of one atom in a supercell of 108 atoms, and the valence electrons relaxed (ΔSCF). Our own script subtracts the reference crystal's result", "program": "VASP 6.6.1, with our DFT code and pydefect 0.10.1 for a charged supercell's images", "known_error": "In our tests on 31 lines of mostly covalent crystals with a gap and no oxygen or halogen, it missed the measured shifts by 0.3 eV on average, usually too high, and by about 0.9 in diamond, AlN and ZnS, while in ionic oxides most shifts were about 1 eV too high."}, "notes": ["The hole leaves the supercell charged. The screening part includes a correction of +0.10 eV for its periodic images, with the electrons' permittivity of 8.3 to 14.7 that our DFT code gives in r²SCAN.", "Counted from the valence band's top, as the known error's measurements of such crystals are too, a shift tells as much of that top as of the atom's charge. Counted from the Fermi level, as most spectra are, the line would lie higher by up to that top's real distance from the conduction band. The top is r²SCAN's, whose error differs between kinds of state, so a small shift between two crystals with unlike tops may be the functional's.", "A positive shift is a higher binding energy than the reference's. The initial-state part is from the level's depth in the ground state, and the screening part is positive where the hole is screened less well than in the reference. Satellites, vibrations and surfaces are left out.", "The level's depth is from the crystal's own cell, and the screening part from two runs of the supercell with the same settings, with the hole and without. There the hole's atom is a species of its own, and the others may have softer PAW files.", "The reference was calculated at its measured structure."], "caution": "Some of these results are doubtful; see the notes after them.", "structure": {"cell": {"a": 4.608, "c": 8.907}, "sites": [["Ba", "2a", 0, 0, 0], ["Ag", "2c", "1/3", "2/3", 0.25], ["As", "2d", "1/3", "2/3", 0.75]], "relaxed_in": "r²SCAN+rVV10", "starting_structure": "a measured one from the Crystallography Open Database"}, "values": {"binding_energy_from_the_valence_band_top_eV": 40.31, "binding_energy_shift_eV": -1.39, "initial_state_part_eV": -1.54, "screening_part_eV": 0.15, "counted_from": "the valence band's top", "reference_counted_from": "the Fermi level"}, "ground_state": {"method": "r²SCAN+rVV10", "program": "our DFT code", "energy_above_hull_meV_per_atom": 0, "magnetic_order": "none"}, "notes_on_the_results": {"notes": ["In the supercell of the reference, arsenic, the hole raises the Fermi level by 0.2 eV, so these energies may all be too low by up to that much.", "The remaining notes are on the crystal's structure and ground state.", "In r²SCAN+rVV10, a gap as narrow as this crystal's is often half the real one, or less."]}, "run_times": {"this_property": ["Our DFT code, r²SCAN DFPT permittivity and Born charges with their ground state (6 atoms, 256 k-points, 1,024-point non-uniform k-mesh for the field's response in a reduced basis): 85 s on 16 vCPUs (AMD EPYC).", "pydefect, image-charge correction: 2 s on 4 vCPUs (AMD EPYC).", "Its runs, timed or not, include those on its reference."]}}